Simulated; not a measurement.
{"formula": "CsRb2AsF6", "space_group": "P2_1/c", "property": "refractive index and optical absorption", "method": {"name": "r²SCAN by independent particles, moved to HSE06's gap, without excitons, local fields, phonons or spin–orbit coupling", "program": "dft", "known_error": "In our tests on 54 crystals with direct gaps over 1.2 eV, it missed the refractive index measured below the gap by 3% on average, while Abbe numbers were about a quarter too high, and absorption near the edge was often only half the measured."}, "notes": ["The onsets rest on HSE06's gap, which is too narrow in such halides, and leave out excitons, which lower a real edge and so take back part of that error. In our tests on five, that gap lay from 1.5 eV under the measured edge of absorption to 0.3 above it.", "Coordinates of k are in the reciprocal axes of the conventional cell.", "The remaining notes are on the crystal's structure and ground state.", "The gap of a halide in r²SCAN is typically 25 to 35% too narrow, by our tests."], "values": {"refractive_index_at_long_wavelengths": 1.55, "electronic_permittivity": 2.41, "refractive_index_at_589_nm": 1.57, "birefringence_at_long_wavelengths": 0.006, "birefringence_at_589_nm": 0.007, "abbe_number": 41, "onset_of_direct_absorption_at_1_per_μm_eV": 5.88, "onset_above_band_gap_eV": 0.02, "onset_of_direct_absorption_at_10_per_μm_eV": 5.93, "direct_absorption_at_589_nm_per_μm": 0, "efficiency_of_an_ideal_solar_cell_0.5_μm_thick_by_direct_absorption_percent": 0.0}, "structure": {"cell": {"a": 6.501, "b": 6.956, "c": 11.186, "beta": 124.28}, "sites": [["Cs", "2a", 0, 0, 0], ["Rb", "4e", 0.2234, 0.0479, 0.7396], ["As", "2d", 0.5, 0, 0.5], ["F", "4e", 0.2035, 0.1589, 0.4647], ["F", "4e", 0.2657, 0.7378, 0.9141], ["F", "4e", 0.4116, 0.0775, 0.2983]], "relaxed_in": "r²SCAN", "starting_structure": "a calculated one from the Alexandria database"}, "ground_state": {"method": "r²SCAN", "program": "dft", "energy_above_hull_meV_per_atom": 89, "magnetic_order": "none"}, "notes_on_the_results": {"notes": ["Every transition is moved up by 0.93 eV, which makes the least direct gap 5.88 eV, as in HSE06. The band gap in HSE06 is 5.85 eV, and without phonons nothing is absorbed between the two.", "The transition across r²SCAN's least direct gap, at the zone-boundary point k = (0, 0.5, 0.5), is allowed: its Kane energy 2|p|²/m is 1.36 eV, as a mean over polarisations. Several states lie at each end, and the Kane energy is summed over those at one end.", "The polarisations' onsets lie close together: their spread, from where one reaches 1 per μm to where all do, is 0.06 eV.", "Up to 13 eV, the mean ε₂, smoothed by 0.1 eV, has peaks of 3.6 at 6.6 eV and 3.4 at 10.1 eV."]}, "run_times": {"this_property": ["HSE06 single point with band energies (20 atoms, 18 k-points, bands at 6 k-points): 17 s on 16 vCPUs (Intel Xeon).", "r²SCAN single point with independent-particle optics (20 atoms, 48 k-points, 24-point k-mesh for the optics, 164 bands, k·p interpolation between the k-points): 1.9 min on 4 vCPUs (Intel Xeon).", "r²SCAN single point with independent-particle optics (20 atoms, 48 k-points, 1 k-point for the optics, 47 empty bands): 59 s on 4 vCPUs (Intel Xeon).", "Together these used 16 vCPU-minutes."]}}